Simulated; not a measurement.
{"series": "the Si vacancy in a stack of Ge on Si(001), by its depth at interface 1, the (001) interface of Ge under Si", "what_changes": "its depth, and with it the local bonds and strain, and the potential of any built-in field, which in a glass is an accident of this small cell", "about": "These values are gathered from the members' own records, and the series may have further members that aren't given here. A pair of members is compared in the methods that have both. The methods disagree on it if two put it in opposite orders, each by more than any stated margin, and it's otherwise too close to tell if one is within that margin. Signs are counted likewise. A percentage is null where the mean size is within the margin. Agreement between methods doesn't show that they're right.", "quantities": [{"quantity": "the level 0/−1, in eV over the valence edge of Ge", "methods_and_checks": ["Plane-wave PAW DFT, with waves that fade out about a cutoff of 510 eV and end at 561, the one k-point (¼, ¼, ¼) and 0.01 eV of Gaussian smearing. The meta-GGA r²SCAN and the screened hybrid HSE06 each relaxed all the atoms, at a fixed lattice. Each cell is a periodic stack of 200 to 350 atoms or so, and a charge's images are corrected for in a model of layered dielectrics. Each charge has the lowest form that a search found near that site with the charge kept at the defect. Where a level lies outside the stack's gap, one of its charges is only metastable, and may lie several eV over a form that gives its carrier to the bands. A layer's band edges are calculated apart, in the same functional on a k-mesh, and lined up by the potential at its inner atoms. They are the bulk material's, and lack a thin layer's confinement, though a monolayer's are those of the lone sheet. A crystal's have r²SCAN's shift from spin–orbit coupling, which nothing else has, and a glass's lie in the tails of its bands. Against 10 measured levels of dangling bonds at Si and SiC under SiO₂, HSE06 was 0.58 eV off on average (28% of the gap). That failed our check, as it did no better between like cases than predicting no change. On Si its +1/0 levels were on average 0.31 eV too low (28%), and its 0/−1 levels 0.13 eV too high (12%). On SiC those of a C adatom over a second-layer C, which may not be the measured centre, were 2.01 eV too high (62%). Against 46 measured levels of main-group defects in bulk crystals, placed in the middle of such stacks' channels, HSE06 gave a value for 43, and was 0.13 eV off on average (7% of the gap). That missed our marks, but beat predicting no change between like cases. Against 24 measured levels of transition metals placed likewise, HSE06 was 0.18 eV off on average (13% of the gap). That passed our check. Against 7 measured valence offsets of heterojunctions, HSE06 was 0.12 eV off on average (23% of their size). That missed our marks, but beat predicting no change between like cases. HSE06's isotropic hyperfine couplings were a median of 22% from 9 measured ones. That missed our marks, but beat predicting no change between like cases."], "members": [{"member": "0.7 Å into the Si from interface 1, the (001) interface of Ge under Si (at Si125, which was bonded to two Ge and two Si)", "note": "In r²SCAN charge 0 lies 0.76 eV lower, by its relaxation alone, once the defect has moved to a site nearby, which isn't counted here. In r²SCAN charge −1 lies 0.65 eV lower, by its relaxation alone, once the defect has moved to a site nearby, which isn't counted here. In r²SCAN charge −2 lies 0.58 eV lower, by its relaxation alone, once the defect has moved to a site nearby, which isn't counted here.", "HSE06": -0.15, "HISS": -0.05, "TASK": -0.19, "r²SCAN": -0.28}, {"member": "2.1 Å into the Si from interface 1, the (001) interface of Ge under Si (at Si131, which was bonded to four Si)", "note": "In HSE06's charge −1 every held start rebonded, so that the defect left the site at which it was made, or spread into the glass. A level to a charge that stayed includes that rearrangement, which needn't be undone when the carrier returns. In r²SCAN charge 0 lies 0.64 eV lower, by its relaxation alone, once the defect has moved to a site nearby, which isn't counted here. In r²SCAN charge −2 lies 0.11 eV lower, by its relaxation alone, once the defect has moved to a site nearby, which r²SCAN's values leave out and the other functionals' include. So its levels and U with that charge don't compare with theirs.", "HSE06": -0.76, "HISS": -0.71, "TASK": -0.87, "r²SCAN": -0.92}, {"member": "3.4 Å into the Si from interface 1, the (001) interface of Ge under Si (at Si148, which was bonded to four Si)", "note": "In r²SCAN charge −1 lies 0.69 eV lower, by its relaxation alone, once the defect has moved to a site nearby, which isn't counted here. In HSE06's charge −1 a neighbouring Si has moved into the vacant site and left its own, which makes another defect. So a level between such a charge and another joins two different defects. In charge −1 the atoms ended in different forms in HSE06 and r²SCAN, so part of their difference is one of structure.", "HSE06": -0.23, "HISS": -0.12, "TASK": -0.31, "r²SCAN": -0.34}, {"member": "4.8 Å into the Si from interface 1, the (001) interface of Ge under Si (at Si156, which was bonded to four Si)", "HSE06": -0.2, "HISS": -0.12, "TASK": -0.29, "r²SCAN": -0.35}, {"member": "7.5 Å into the Si from interface 1, the (001) interface of Ge under Si (at Si171, which was bonded to four Si)", "HSE06": -0.21, "HISS": -0.12, "TASK": -0.31, "r²SCAN": -0.37}], "agreement": {"margin": 0.05, "HISS against HSE06": {"on_each_member's_sign": {"agree": 4, "disagree": 0, "too_close_to_tell": 1}, "on_each_pair's_order": {"agree": 6, "disagree": 0, "too_close_to_tell": 4}, "mean_difference": 0.086, "mean_absolute_difference_as_percent_of_the_mean_size": 27.7, "mean_absolute_difference_in_changes_between_members_as_percent_of_their_mean_size": 11.2}, "TASK against HSE06": {"on_each_member's_sign": {"agree": 5, "disagree": 0}, "on_each_pair's_order": {"agree": 6, "disagree": 0, "too_close_to_tell": 4}, "mean_difference": -0.084, "mean_absolute_difference_as_percent_of_the_mean_size": 27.1, "mean_absolute_difference_in_changes_between_members_as_percent_of_their_mean_size": 12.8}, "r²SCAN against HSE06": {"on_each_member's_sign": {"agree": 5, "disagree": 0}, "on_each_pair's_order": {"agree": 6, "disagree": 0, "too_close_to_tell": 4}, "mean_difference": -0.142, "mean_absolute_difference_as_percent_of_the_mean_size": 45.8, "mean_absolute_difference_in_changes_between_members_as_percent_of_their_mean_size": 10.4}}}, {"quantity": "the level −1/−2, in eV over the valence edge of Ge", "methods_and_checks": ["Plane-wave PAW DFT, with waves that fade out about a cutoff of 510 eV and end at 561, the one k-point (¼, ¼, ¼) and 0.01 eV of Gaussian smearing. The meta-GGA r²SCAN and the screened hybrid HSE06 each relaxed all the atoms, at a fixed lattice. Each cell is a periodic stack of 200 to 350 atoms or so, and a charge's images are corrected for in a model of layered dielectrics. Each charge has the lowest form that a search found near that site with the charge kept at the defect. Where a level lies outside the stack's gap, one of its charges is only metastable, and may lie several eV over a form that gives its carrier to the bands. A layer's band edges are calculated apart, in the same functional on a k-mesh, and lined up by the potential at its inner atoms. They are the bulk material's, and lack a thin layer's confinement, though a monolayer's are those of the lone sheet. A crystal's have r²SCAN's shift from spin–orbit coupling, which nothing else has, and a glass's lie in the tails of its bands. Against 10 measured levels of dangling bonds at Si and SiC under SiO₂, HSE06 was 0.58 eV off on average (28% of the gap). That failed our check, as it did no better between like cases than predicting no change. On Si its +1/0 levels were on average 0.31 eV too low (28%), and its 0/−1 levels 0.13 eV too high (12%). On SiC those of a C adatom over a second-layer C, which may not be the measured centre, were 2.01 eV too high (62%). Against 46 measured levels of main-group defects in bulk crystals, placed in the middle of such stacks' channels, HSE06 gave a value for 43, and was 0.13 eV off on average (7% of the gap). That missed our marks, but beat predicting no change between like cases. Against 24 measured levels of transition metals placed likewise, HSE06 was 0.18 eV off on average (13% of the gap). That passed our check. Against 7 measured valence offsets of heterojunctions, HSE06 was 0.12 eV off on average (23% of their size). That missed our marks, but beat predicting no change between like cases. HSE06's isotropic hyperfine couplings were a median of 22% from 9 measured ones. That missed our marks, but beat predicting no change between like cases."], "members": [{"member": "0.7 Å into the Si from interface 1, the (001) interface of Ge under Si (at Si125, which was bonded to two Ge and two Si)", "note": "In r²SCAN charge 0 lies 0.76 eV lower, by its relaxation alone, once the defect has moved to a site nearby, which isn't counted here. In r²SCAN charge −1 lies 0.65 eV lower, by its relaxation alone, once the defect has moved to a site nearby, which isn't counted here. In r²SCAN charge −2 lies 0.58 eV lower, by its relaxation alone, once the defect has moved to a site nearby, which isn't counted here.", "HSE06": 0.17, "HISS": 0.36, "TASK": 0.1, "r²SCAN": -0.06}, {"member": "2.1 Å into the Si from interface 1, the (001) interface of Ge under Si (at Si131, which was bonded to four Si)", "note": "In HSE06's charge −1 every held start rebonded, so that the defect left the site at which it was made, or spread into the glass. A level to a charge that stayed includes that rearrangement, which needn't be undone when the carrier returns. In r²SCAN charge 0 lies 0.64 eV lower, by its relaxation alone, once the defect has moved to a site nearby, which isn't counted here. In r²SCAN charge −2 lies 0.11 eV lower, by its relaxation alone, once the defect has moved to a site nearby, which r²SCAN's values leave out and the other functionals' include. So its levels and U with that charge don't compare with theirs.", "HSE06": 0.2, "HISS": 0.47, "TASK": 0.05, "r²SCAN": 0.04}, {"member": "3.4 Å into the Si from interface 1, the (001) interface of Ge under Si (at Si148, which was bonded to four Si)", "note": "In r²SCAN charge −1 lies 0.69 eV lower, by its relaxation alone, once the defect has moved to a site nearby, which isn't counted here. In HSE06's charge −1 a neighbouring Si has moved into the vacant site and left its own, which makes another defect. So a level between such a charge and another joins two different defects. In charge −1 the atoms ended in different forms in HSE06 and r²SCAN, so part of their difference is one of structure.", "HSE06": -0.11, "HISS": 0.14, "TASK": -0.25, "r²SCAN": -0.31}, {"member": "4.8 Å into the Si from interface 1, the (001) interface of Ge under Si (at Si156, which was bonded to four Si)", "HSE06": -0.1, "HISS": 0.16, "TASK": -0.27, "r²SCAN": -0.27}, {"member": "7.5 Å into the Si from interface 1, the (001) interface of Ge under Si (at Si171, which was bonded to four Si)", "HSE06": -0.1, "HISS": 0.17, "TASK": -0.27, "r²SCAN": -0.27}], "agreement": {"margin": 0.05, "HISS against HSE06": {"on_each_member's_sign": {"agree": 2, "disagree": 3}, "on_each_pair's_order": {"agree": 6, "disagree": 0, "too_close_to_tell": 4}, "mean_difference": 0.248, "mean_absolute_difference_as_percent_of_the_mean_size": 182.4, "mean_absolute_difference_in_changes_between_members_as_percent_of_their_mean_size": 20.2}, "TASK against HSE06": {"on_each_member's_sign": {"agree": 4, "disagree": 0, "too_close_to_tell": 1}, "on_each_pair's_order": {"agree": 6, "disagree": 0, "too_close_to_tell": 4}, "mean_difference": -0.14, "mean_absolute_difference_as_percent_of_the_mean_size": 102.9, "mean_absolute_difference_in_changes_between_members_as_percent_of_their_mean_size": 25.8}, "r²SCAN against HSE06": {"on_each_member's_sign": {"agree": 3, "disagree": 1, "too_close_to_tell": 1}, "on_each_pair's_order": {"agree": 6, "disagree": 0, "too_close_to_tell": 4}, "mean_difference": -0.186, "mean_absolute_difference_as_percent_of_the_mean_size": 136.8, "mean_absolute_difference_in_changes_between_members_as_percent_of_their_mean_size": 19.1}}}, {"quantity": "the formation energy of charge 0, in eV, with atoms exchanged with their elements", "methods_and_checks": ["Plane-wave PAW DFT, with waves that fade out about a cutoff of 510 eV and end at 561, the one k-point (¼, ¼, ¼) and 0.01 eV of Gaussian smearing. The meta-GGA r²SCAN and the screened hybrid HSE06 each relaxed all the atoms, at a fixed lattice. Each cell is a periodic stack of 200 to 350 atoms or so, and a charge's images are corrected for in a model of layered dielectrics. Each charge has the lowest form that a search found near that site with the charge kept at the defect. Where a level lies outside the stack's gap, one of its charges is only metastable, and may lie several eV over a form that gives its carrier to the bands. A layer's band edges are calculated apart, in the same functional on a k-mesh, and lined up by the potential at its inner atoms. They are the bulk material's, and lack a thin layer's confinement, though a monolayer's are those of the lone sheet. A crystal's have r²SCAN's shift from spin–orbit coupling, which nothing else has, and a glass's lie in the tails of its bands. Against 10 measured levels of dangling bonds at Si and SiC under SiO₂, HSE06 was 0.58 eV off on average (28% of the gap). That failed our check, as it did no better between like cases than predicting no change. On Si its +1/0 levels were on average 0.31 eV too low (28%), and its 0/−1 levels 0.13 eV too high (12%). On SiC those of a C adatom over a second-layer C, which may not be the measured centre, were 2.01 eV too high (62%). Against 46 measured levels of main-group defects in bulk crystals, placed in the middle of such stacks' channels, HSE06 gave a value for 43, and was 0.13 eV off on average (7% of the gap). That missed our marks, but beat predicting no change between like cases. Against 24 measured levels of transition metals placed likewise, HSE06 was 0.18 eV off on average (13% of the gap). That passed our check. Against 7 measured valence offsets of heterojunctions, HSE06 was 0.12 eV off on average (23% of their size). That missed our marks, but beat predicting no change between like cases. HSE06's isotropic hyperfine couplings were a median of 22% from 9 measured ones. That missed our marks, but beat predicting no change between like cases."], "members": [{"member": "0.7 Å into the Si from interface 1, the (001) interface of Ge under Si (at Si125, which was bonded to two Ge and two Si)", "note": "In r²SCAN charge 0 lies 0.76 eV lower, by its relaxation alone, once the defect has moved to a site nearby, which isn't counted here. In r²SCAN charge −1 lies 0.65 eV lower, by its relaxation alone, once the defect has moved to a site nearby, which isn't counted here. In r²SCAN charge −2 lies 0.58 eV lower, by its relaxation alone, once the defect has moved to a site nearby, which isn't counted here.", "HSE06": 3.34, "HISS": 4.04, "r²SCAN": 3.12}, {"member": "2.1 Å into the Si from interface 1, the (001) interface of Ge under Si (at Si131, which was bonded to four Si)", "note": "In HSE06's charge −1 every held start rebonded, so that the defect left the site at which it was made, or spread into the glass. A level to a charge that stayed includes that rearrangement, which needn't be undone when the carrier returns. In r²SCAN charge 0 lies 0.64 eV lower, by its relaxation alone, once the defect has moved to a site nearby, which isn't counted here. In r²SCAN charge −2 lies 0.11 eV lower, by its relaxation alone, once the defect has moved to a site nearby, which r²SCAN's values leave out and the other functionals' include. So its levels and U with that charge don't compare with theirs.", "HSE06": 3.95, "HISS": 4.71, "r²SCAN": 3.76}, {"member": "3.4 Å into the Si from interface 1, the (001) interface of Ge under Si (at Si148, which was bonded to four Si)", "note": "In r²SCAN charge −1 lies 0.69 eV lower, by its relaxation alone, once the defect has moved to a site nearby, which isn't counted here. In HSE06's charge −1 a neighbouring Si has moved into the vacant site and left its own, which makes another defect. So a level between such a charge and another joins two different defects. In charge −1 the atoms ended in different forms in HSE06 and r²SCAN, so part of their difference is one of structure.", "HSE06": 4.06, "HISS": 4.78, "r²SCAN": 3.87}, {"member": "4.8 Å into the Si from interface 1, the (001) interface of Ge under Si (at Si156, which was bonded to four Si)", "HSE06": 4.12, "HISS": 4.82, "r²SCAN": 3.93}, {"member": "7.5 Å into the Si from interface 1, the (001) interface of Ge under Si (at Si171, which was bonded to four Si)", "HSE06": 4.15, "HISS": 4.85, "r²SCAN": 3.97}], "agreement": {"margin": 0.05, "all methods": {"on_each_member's_sign": {"agree": 5, "disagree": 0}, "on_each_pair's_order": {"agree": 8, "disagree": 0, "too_close_to_tell": 2}}, "HISS against HSE06": {"on_each_member's_sign": {"agree": 5, "disagree": 0}, "on_each_pair's_order": {"agree": 8, "disagree": 0, "too_close_to_tell": 2}, "mean_difference": 0.716, "mean_absolute_difference_as_percent_of_the_mean_size": 18.2, "mean_absolute_difference_in_changes_between_members_as_percent_of_their_mean_size": 7.8}, "r²SCAN against HSE06": {"on_each_member's_sign": {"agree": 5, "disagree": 0}, "on_each_pair's_order": {"agree": 9, "disagree": 0, "too_close_to_tell": 1}, "mean_difference": -0.194, "mean_absolute_difference_as_percent_of_the_mean_size": 4.9, "mean_absolute_difference_in_changes_between_members_as_percent_of_their_mean_size": 4.5}}}, {"quantity": "the formation energy of charge −1, in eV, with atoms exchanged with their elements and the Fermi level at the valence edge of Ge", "methods_and_checks": ["Plane-wave PAW DFT, with waves that fade out about a cutoff of 510 eV and end at 561, the one k-point (¼, ¼, ¼) and 0.01 eV of Gaussian smearing. The meta-GGA r²SCAN and the screened hybrid HSE06 each relaxed all the atoms, at a fixed lattice. Each cell is a periodic stack of 200 to 350 atoms or so, and a charge's images are corrected for in a model of layered dielectrics. Each charge has the lowest form that a search found near that site with the charge kept at the defect. Where a level lies outside the stack's gap, one of its charges is only metastable, and may lie several eV over a form that gives its carrier to the bands. A layer's band edges are calculated apart, in the same functional on a k-mesh, and lined up by the potential at its inner atoms. They are the bulk material's, and lack a thin layer's confinement, though a monolayer's are those of the lone sheet. A crystal's have r²SCAN's shift from spin–orbit coupling, which nothing else has, and a glass's lie in the tails of its bands. Against 10 measured levels of dangling bonds at Si and SiC under SiO₂, HSE06 was 0.58 eV off on average (28% of the gap). That failed our check, as it did no better between like cases than predicting no change. On Si its +1/0 levels were on average 0.31 eV too low (28%), and its 0/−1 levels 0.13 eV too high (12%). On SiC those of a C adatom over a second-layer C, which may not be the measured centre, were 2.01 eV too high (62%). Against 46 measured levels of main-group defects in bulk crystals, placed in the middle of such stacks' channels, HSE06 gave a value for 43, and was 0.13 eV off on average (7% of the gap). That missed our marks, but beat predicting no change between like cases. Against 24 measured levels of transition metals placed likewise, HSE06 was 0.18 eV off on average (13% of the gap). That passed our check. Against 7 measured valence offsets of heterojunctions, HSE06 was 0.12 eV off on average (23% of their size). That missed our marks, but beat predicting no change between like cases. HSE06's isotropic hyperfine couplings were a median of 22% from 9 measured ones. That missed our marks, but beat predicting no change between like cases."], "members": [{"member": "0.7 Å into the Si from interface 1, the (001) interface of Ge under Si (at Si125, which was bonded to two Ge and two Si)", "note": "In r²SCAN charge 0 lies 0.76 eV lower, by its relaxation alone, once the defect has moved to a site nearby, which isn't counted here. In r²SCAN charge −1 lies 0.65 eV lower, by its relaxation alone, once the defect has moved to a site nearby, which isn't counted here. In r²SCAN charge −2 lies 0.58 eV lower, by its relaxation alone, once the defect has moved to a site nearby, which isn't counted here.", "HSE06": 3.19, "HISS": 3.99, "r²SCAN": 2.84}, {"member": "2.1 Å into the Si from interface 1, the (001) interface of Ge under Si (at Si131, which was bonded to four Si)", "note": "In HSE06's charge −1 every held start rebonded, so that the defect left the site at which it was made, or spread into the glass. A level to a charge that stayed includes that rearrangement, which needn't be undone when the carrier returns. In r²SCAN charge 0 lies 0.64 eV lower, by its relaxation alone, once the defect has moved to a site nearby, which isn't counted here. In r²SCAN charge −2 lies 0.11 eV lower, by its relaxation alone, once the defect has moved to a site nearby, which r²SCAN's values leave out and the other functionals' include. So its levels and U with that charge don't compare with theirs.", "HSE06": 3.19, "HISS": 3.99, "r²SCAN": 2.84}, {"member": "3.4 Å into the Si from interface 1, the (001) interface of Ge under Si (at Si148, which was bonded to four Si)", "note": "In r²SCAN charge −1 lies 0.69 eV lower, by its relaxation alone, once the defect has moved to a site nearby, which isn't counted here. In HSE06's charge −1 a neighbouring Si has moved into the vacant site and left its own, which makes another defect. So a level between such a charge and another joins two different defects. In charge −1 the atoms ended in different forms in HSE06 and r²SCAN, so part of their difference is one of structure.", "HSE06": 3.83, "HISS": 4.66, "r²SCAN": 3.53}, {"member": "4.8 Å into the Si from interface 1, the (001) interface of Ge under Si (at Si156, which was bonded to four Si)", "HSE06": 3.91, "HISS": 4.71, "r²SCAN": 3.57}, {"member": "7.5 Å into the Si from interface 1, the (001) interface of Ge under Si (at Si171, which was bonded to four Si)", "HSE06": 3.93, "HISS": 4.72, "r²SCAN": 3.6}], "agreement": {"margin": 0.05, "all methods": {"on_each_member's_sign": {"agree": 5, "disagree": 0}, "on_each_pair's_order": {"agree": 7, "disagree": 0, "too_close_to_tell": 3}}, "HISS against HSE06": {"on_each_member's_sign": {"agree": 5, "disagree": 0}, "on_each_pair's_order": {"agree": 7, "disagree": 0, "too_close_to_tell": 3}, "mean_difference": 0.804, "mean_absolute_difference_as_percent_of_the_mean_size": 22.3, "mean_absolute_difference_in_changes_between_members_as_percent_of_their_mean_size": 3.6}, "r²SCAN against HSE06": {"on_each_member's_sign": {"agree": 5, "disagree": 0}, "on_each_pair's_order": {"agree": 7, "disagree": 0, "too_close_to_tell": 3}, "mean_difference": -0.334, "mean_absolute_difference_as_percent_of_the_mean_size": 9.3, "mean_absolute_difference_in_changes_between_members_as_percent_of_their_mean_size": 5.5}}}, {"quantity": "the formation energy of charge −2, in eV, with atoms exchanged with their elements and the Fermi level at the valence edge of Ge", "methods_and_checks": ["Plane-wave PAW DFT, with waves that fade out about a cutoff of 510 eV and end at 561, the one k-point (¼, ¼, ¼) and 0.01 eV of Gaussian smearing. The meta-GGA r²SCAN and the screened hybrid HSE06 each relaxed all the atoms, at a fixed lattice. Each cell is a periodic stack of 200 to 350 atoms or so, and a charge's images are corrected for in a model of layered dielectrics. Each charge has the lowest form that a search found near that site with the charge kept at the defect. Where a level lies outside the stack's gap, one of its charges is only metastable, and may lie several eV over a form that gives its carrier to the bands. A layer's band edges are calculated apart, in the same functional on a k-mesh, and lined up by the potential at its inner atoms. They are the bulk material's, and lack a thin layer's confinement, though a monolayer's are those of the lone sheet. A crystal's have r²SCAN's shift from spin–orbit coupling, which nothing else has, and a glass's lie in the tails of its bands. Against 10 measured levels of dangling bonds at Si and SiC under SiO₂, HSE06 was 0.58 eV off on average (28% of the gap). That failed our check, as it did no better between like cases than predicting no change. On Si its +1/0 levels were on average 0.31 eV too low (28%), and its 0/−1 levels 0.13 eV too high (12%). On SiC those of a C adatom over a second-layer C, which may not be the measured centre, were 2.01 eV too high (62%). Against 46 measured levels of main-group defects in bulk crystals, placed in the middle of such stacks' channels, HSE06 gave a value for 43, and was 0.13 eV off on average (7% of the gap). That missed our marks, but beat predicting no change between like cases. Against 24 measured levels of transition metals placed likewise, HSE06 was 0.18 eV off on average (13% of the gap). That passed our check. Against 7 measured valence offsets of heterojunctions, HSE06 was 0.12 eV off on average (23% of their size). That missed our marks, but beat predicting no change between like cases. HSE06's isotropic hyperfine couplings were a median of 22% from 9 measured ones. That missed our marks, but beat predicting no change between like cases."], "members": [{"member": "0.7 Å into the Si from interface 1, the (001) interface of Ge under Si (at Si125, which was bonded to two Ge and two Si)", "note": "In r²SCAN charge 0 lies 0.76 eV lower, by its relaxation alone, once the defect has moved to a site nearby, which isn't counted here. In r²SCAN charge −1 lies 0.65 eV lower, by its relaxation alone, once the defect has moved to a site nearby, which isn't counted here. In r²SCAN charge −2 lies 0.58 eV lower, by its relaxation alone, once the defect has moved to a site nearby, which isn't counted here.", "HSE06": 3.36, "HISS": 4.35, "r²SCAN": 2.78}, {"member": "2.1 Å into the Si from interface 1, the (001) interface of Ge under Si (at Si131, which was bonded to four Si)", "note": "In HSE06's charge −1 every held start rebonded, so that the defect left the site at which it was made, or spread into the glass. A level to a charge that stayed includes that rearrangement, which needn't be undone when the carrier returns. In r²SCAN charge 0 lies 0.64 eV lower, by its relaxation alone, once the defect has moved to a site nearby, which isn't counted here. In r²SCAN charge −2 lies 0.11 eV lower, by its relaxation alone, once the defect has moved to a site nearby, which r²SCAN's values leave out and the other functionals' include. So its levels and U with that charge don't compare with theirs.", "HSE06": 3.4, "HISS": 4.47, "r²SCAN": 2.88}, {"member": "3.4 Å into the Si from interface 1, the (001) interface of Ge under Si (at Si148, which was bonded to four Si)", "note": "In r²SCAN charge −1 lies 0.69 eV lower, by its relaxation alone, once the defect has moved to a site nearby, which isn't counted here. In HSE06's charge −1 a neighbouring Si has moved into the vacant site and left its own, which makes another defect. So a level between such a charge and another joins two different defects. In charge −1 the atoms ended in different forms in HSE06 and r²SCAN, so part of their difference is one of structure.", "HSE06": 3.72, "HISS": 4.8, "r²SCAN": 3.22}, {"member": "4.8 Å into the Si from interface 1, the (001) interface of Ge under Si (at Si156, which was bonded to four Si)", "HSE06": 3.81, "HISS": 4.87, "r²SCAN": 3.31}, {"member": "7.5 Å into the Si from interface 1, the (001) interface of Ge under Si (at Si171, which was bonded to four Si)", "HSE06": 3.83, "HISS": 4.9, "r²SCAN": 3.33}], "agreement": {"margin": 0.05, "all methods": {"on_each_member's_sign": {"agree": 5, "disagree": 0}, "on_each_pair's_order": {"agree": 8, "disagree": 0, "too_close_to_tell": 2}}, "HISS against HSE06": {"on_each_member's_sign": {"agree": 5, "disagree": 0}, "on_each_pair's_order": {"agree": 8, "disagree": 0, "too_close_to_tell": 2}, "mean_difference": 1.05, "mean_absolute_difference_as_percent_of_the_mean_size": 29.1, "mean_absolute_difference_in_changes_between_members_as_percent_of_their_mean_size": 14.1}, "r²SCAN against HSE06": {"on_each_member's_sign": {"agree": 5, "disagree": 0}, "on_each_pair's_order": {"agree": 8, "disagree": 0, "too_close_to_tell": 2}, "mean_difference": -0.52, "mean_absolute_difference_as_percent_of_the_mean_size": 14.3, "mean_absolute_difference_in_changes_between_members_as_percent_of_their_mean_size": 13.3}}}]}